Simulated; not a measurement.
{"formula": "CuPd3O6", "space_group": "Cmmm", "property": "magnetocrystalline anisotropy and orbital moments", "method": {"name": "r²SCAN with spin–orbit coupling, by second variation with a local stand-in for r²SCAN's exchange–correlation kernel in the spins' response", "program": "dft", "known_error": "On 20 ferromagnetic metals in our tests, given their measured structures and orders, it had the measured easy direction for 15 and the anisotropy constant within a factor of two for 10, but another order can reverse its sign."}, "notes": ["These values belong to the calculated collinear order, which may well not be the real one, and another order would have others.", "The finest k-mesh has 1,728 points, with 125 empty bands and a smearing of 0.1 eV.", "The remaining notes are on the crystal's structure and ground state.", "r²SCAN+U can choose the wrong magnetic order, or give one to a crystal that really has none."], "caution": "The crystal's structure or ground state is in some doubt; see the notes after the results.", "values": {"anisotropy_constant_MJ_per_m3": null}, "structure": {"cell": {"a": 7.168, "b": 9.886, "c": 3.086}, "sites": [["Cu", "2a", 0, 0, 0], ["Pd", "2b", 0.5, 0, 0], ["Pd", "4f", 0.25, 0.25, 0.5], ["O", "4j", 0, 0.1446, 0.5], ["O", "8p", 0.2047, 0.3721, 0]], "relaxed_in": "r²SCAN+U (U = 3 eV on Cu)", "starting_structure": "a calculated one from the Open Quantum Materials Database"}, "ground_state": {"method": "r²SCAN+U", "program": "dft", "energy_above_hull_meV_per_atom": 0, "magnetic_order": "antiferromagnetic"}, "notes_on_the_results": {"notes": ["None of the figures below is given as a value, since it is an oxide or a halide that comes out as a metal, which is often false and then spoils the anisotropy.", "Spin–orbit coupling is added to the collinear state by second variation. In r²SCAN the spin moments within atomic spheres are Cu ±0.62 μB. This calculation leaves out the U, so its moments and gap differ from the ground state's.", "The easiest direction comes out as c. Spins along b cost 0.004 meV per magnetic atom more, and along a, the hardest, 0.643. The barrier between the first two is K = 0.006 MJ/m³, to within about 0.004 from the k-points and their smearing.", "Orbital moments within atomic spheres, in second variation, with the spins along c and then along b, and positive where parallel to the atom's spin: Cu 0.029 and 0.030 μB.", "In the calculated order, spins are opposed in all of the Cu–Cu pairs at 3.09 Å. The real crystal's pattern can be another.", "The remaining notes are on the crystal's structure and ground state.", "The crystal comes out as a metal with its U, which suits insulators: a U favours moments, and an order of charges or orbitals that would open a gap can be missed."]}, "run_times": {"this_property": ["r²SCAN single point with force-theorem magnetic anisotropy, 2 runs (20 atoms, 6×6×6 k-mesh, spin-polarised): 56 s and 4.0 min (12×12×12 k-mesh for the non-self-consistent bands) on 16 vCPUs (AMD EPYC).", "pymatgen, Ewald sums of magnetic dipoles: 1 s on 4 vCPUs (AMD EPYC).", "Together these used 79 vCPU-minutes."]}}